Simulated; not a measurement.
{"title": "Diffusion of Zn through HfN, by Hf vacancies", "series": ["Guests in HfN, on the Hf site", "Zn in conducting nitrides, on a metal's site"], "method": "Plane-wave PAW DFT in our DFT code, in a neutral periodic cell of the ideal crystal, of fixed size, at 0 K, with no zero-point energy or spin–orbit coupling. The learned potential PET-OMat-S 1.0 proposed starting structures, and gives none of the values. r²SCAN relaxed them with quicker settings: a 2×2×2 k-mesh, a smearing of 0.2 eV, coarser grids, larger cores for a host's late metals, and plane waves that fade out around 390 eV. r²SCAN's energies are single points at those structures, on a 6×6×6 mesh (interpolated from a coarser one) with that cutoff at 510 eV and a search for lower electronic and magnetic states, and are extrapolated from a smearing of 0.1 eV to none. PBEsol, RPBE and optB86b-vdW gave single points on the coarse mesh, with spin only where r²SCAN has moments and with those structures stretched to each one's own lattice, and take r²SCAN's correction for the mesh.", "search": "The potential found 3 forms and tried 24 paths between them. r²SCAN then made 4 relaxations, screened the saddles that could matter by single points, and made 2 climbing-image elastic bands, from bent starts. No saddle's vibrations were calculated. The search allows one vacancy, within 5.8 Å of the guest, and at most one host atom on a wrong site, so it leaves out clusters of vacancies. This is diffusion through the perfect lattice, while in a real film grain boundaries are often much faster.", "definitions": "The migration barrier is the highest saddle of the lowest path found on which the guest can travel without end, over the defect's lowest form. The pair has to travel as a whole, so the vacancy must also get round the guest, or leave it and come back. A binding energy is positive where the two attract. The activation energies are the highest saddle over the lone guest on its site, with and without the cost of making the vacancy, and hold at low temperature while few guests are paired. But where a vacancy costs less than the binding energy, most guests on these sites are paired in equilibrium, so the one with equilibrium vacancies counts from the pair, and equals the migration barrier. Clusters aren't allowed for. A guest that prefers another sort of site has to pay that difference too. A removed host atom goes to a reservoir at either of two limits. Each is where the host meets that pure element (hexagonal close-packed Hf; N₂ gas) or, if that comes first, where the other element's vacancies cost nothing. Each method has its own limits, which are named as in r²SCAN. These are outer bounds, which ignore antisites, the host's other compounds and any that the guest would form. A relaxation volume is by how much the defect would swell a free crystal, and directions are on the conventional cell's three axes.", "known_errors": "Against measurements, the main method's activation energies with equilibrium vacancies, taken at a pure element's chemical potential or midway between the two and not at these records' narrower limits, were 51% off on average (2.25 eV, and at worst 101% too high, for Mo in MoSi₂) for 10 cases in TiC, ZrC, NbC, NiAl, MoSi₂, TiSi₂, CoSi₂ and TiN, and 9 were too high. That misses our mark for the values. The other functionals erred alike. The cell's size and the search's limits explain a part. The rest, which wasn't tested, is probably that real samples are off stoichiometry, and diffuse by clusters of defects or along boundaries. So diffusion in a real film may be many decades faster. The barrier wasn't checked apart from the other terms. In tests, a final mesh 1.6 times as dense moved 9 barriers by 0.01 eV on average (0.4% of their size, and 0.03 eV at most), and 21 vacancies' formation energies by 0.03 eV on average (1.4% of their size, and 0.13 eV at most). Cells of twice the size moved 14 barriers by 0.09 eV on average (3.0% of their size, and 0.39 eV at most), and 12 vacancies' formation energies by 0.07 eV on average (2.3% of their size, and 0.29 eV at most). VASP in our DFT code's place moved 7 barriers by 0.01 eV on average (0.3% of their size, and 0.02 eV at most), and 4 vacancies' formation energies by 0.01 eV on average (0.3% of their size, and 0.02 eV at most). The search can miss a lower path or form. Of 53 routes that a test searched again, twice as hard and with other potentials, 4 ended with a saddle or a resting form over 0.1 eV lower, and 2 with one that much higher, by up to 23% of the barrier. Binding energies are less sure in proportion. The denser mesh moved 7 of them by 0.03 eV on average (9% of their size, and 0.06 eV at most), and the larger cells moved 10 by 0.04 eV (10%, and 0.14 eV at most).", "host": {"name": "HfN", "structure": "rock salt", "space_group": "Fm-3m (225)", "r²SCAN lattice constants, Å": [4.526, 4.526, 4.526], "r²SCAN bulk modulus, GPa": 282, "supercell": "128 sites, at least 12.8 Å from their images", "formation energy, eV per atom": {"r²SCAN": -1.88, "PBEsol": -1.88, "RPBE": -1.46, "optB86b-vdW": -1.88}, "r²SCAN mean Bader charges, e": {"Hf": 2.02, "N": -2.02}, "r²SCAN chemical potentials, in eV from the pure elements'": {"Hf-rich (where N vacancies cost nothing)": {"Hf": -0.43, "N": -3.33}, "N-rich (where Hf vacancies cost nothing)": {"Hf": -1.31, "N": -2.44}}}, "values": {"migration barrier, eV": {"r²SCAN": 3.86, "PBEsol": 3.92, "RPBE": 3.52, "optB86b-vdW": 3.84}, "vacancy's formation energy, eV": {"against pure Hf": {"r²SCAN": 1.31, "PBEsol": 2.24, "RPBE": 1.14, "optB86b-vdW": 1.97}, "Hf-rich (where N vacancies cost nothing)": {"r²SCAN": 0.89, "PBEsol": 1.9, "RPBE": 0.77, "optB86b-vdW": 1.66}, "N-rich (where Hf vacancies cost nothing)": {"r²SCAN": 0.0, "PBEsol": 0.0, "RPBE": 0.0, "optB86b-vdW": 0.0}}, "activation energy with equilibrium vacancies, eV": {"Hf-rich (where N vacancies cost nothing)": {"r²SCAN": 4.64, "PBEsol": 5.7, "RPBE": 4.18, "optB86b-vdW": 5.39}, "N-rich (where Hf vacancies cost nothing)": {"r²SCAN": 3.86, "PBEsol": 3.92, "RPBE": 3.52, "optB86b-vdW": 3.84}}, "binding energy of the lowest pair, eV": {"r²SCAN": 0.1, "PBEsol": 0.11, "RPBE": 0.1, "optB86b-vdW": 0.11}, "activation energy at a fixed concentration of vacancies, eV": {"r²SCAN": 3.76, "PBEsol": 3.81, "RPBE": 3.42, "optB86b-vdW": 3.73}, "r²SCAN binding energy of a pair 5.54 Å apart, partly with the quicker settings, eV": -0.06, "the path's highest hop that moves the guest": {"in which": "the guest moves 2.38 Å", "its top over the lowest pair, eV": {"r²SCAN": 0.6, "PBEsol": 0.59, "RPBE": 0.45, "optB86b-vdW": 0.59}}, "directions": "That barrier is for travel in all three dimensions.", "agreement": "r²SCAN, PBEsol, RPBE and optB86b-vdW put the migration barrier from 3.52 to 3.92 eV, a spread of 10% of r²SCAN's value."}, "rates": {"about": "Each is log₁₀ of a rate in s⁻¹, as ν exp(−E/kT) with that functional's energy. ν is 3.3 THz, the frequency in a sine-shaped well of the limiting hop's r²SCAN height, length and mass. That leaves out the entropy and the number of equivalent hops, which can add two or more decades, and an error of 0.1 eV is 0.75 decades at 400 °C.", "one pair's passages over the highest saddle": {"100 °C": {"r²SCAN": -39.6, "PBEsol": -40.4, "RPBE": -35.0, "optB86b-vdW": -39.4}, "400 °C": {"r²SCAN": -16.4, "PBEsol": -16.8, "RPBE": -13.8, "optB86b-vdW": -16.3}, "800 °C": {"r²SCAN": -5.6, "PBEsol": -5.9, "RPBE": -4.0, "optB86b-vdW": -5.5}}}, "the lowest form, in r²SCAN": {"form": "The guest is on a site of Hf, 0.04 Å from its centre. Empty site: Hf (4.5 Å from the guest).", "guest's nearest atoms' distances, Å": {"N": [2.12, 2.27, 2.28, 2.28, 2.28, 2.28]}, "guest's Bader charge, e": 1.16, "guest's Bader volume, Å³": 9.0, "guest's moment, μB": 0.0, "relaxation volume, Å³": -4.7, "atoms around the guest (x y z from it, Å)": "N 2.12 0.00 0.00; N -2.27 0.00 0.00; N -0.03 -2.28 0.00; N -0.03 0.00 -2.28; N -0.03 0.00 2.28; N -0.03 2.28 0.00; Hf 2.26 -2.19 0.00; Hf 2.26 0.00 -2.20; Hf 2.26 0.00 2.20; Hf 2.26 2.20 0.00; Hf -0.03 -2.24 2.24; Hf -0.03 2.25 -2.24; Hf -0.03 -2.25 -2.25; Hf -0.03 2.25 2.25; Hf -2.28 -2.24 0.00; Hf -2.28 0.00 -2.25; Hf -2.28 0.00 2.25; Hf -2.28 2.25 0.00"}, "the highest saddle, in r²SCAN": {"on a hop in which": "an atom of Hf moves 3.06 Å", "that atom's nearest atoms' distances, Å": {"N": [1.97, 2.04, 2.15, 2.22]}, "guest's nearest atoms' distances, Å": {"N": [2.01, 2.07, 2.15, 2.31, 2.55]}, "guest's Bader charge, e": 0.99, "guest's Bader volume, Å³": 9.3, "guest's moment, μB": 0.0, "relaxation volume, Å³": 3.0, "atoms around the guest (x y z from it, Å)": "N 0.26 -0.14 1.98; N -2.04 -0.13 -0.34; N 0.24 2.11 -0.33; N 0.38 -2.24 -0.40; N 2.51 -0.21 -0.34; Hf 1.41 -1.05 -1.97; N 0.03 0.07 -2.81; Hf -2.05 -0.14 1.96; Hf 0.26 2.15 1.94; Hf -2.02 2.14 -0.34; Hf 0.27 -2.42 1.92; Hf -1.95 -2.39 -0.40; Hf 2.54 -0.14 1.94; Hf 2.49 2.07 -0.39; Hf -2.06 -0.17 -2.61; Hf 0.27 2.16 -2.60"}, "path": {"about": "Energies here are r²SCAN's with the quicker settings, over form A, which is the lowest with the final ones. These hops can be repeated without end, and each round advances the guest by 1.6 Å along [1 -1 0] on average.", "forms": {"A": {"energy, eV": 0.0, "form": "The guest is on a site of Hf, 0.04 Å from its centre. Empty site: Hf (4.5 Å from the guest)."}, "B": {"energy, eV": 0.27, "form": "The guest is on a site of Hf, 0.41 Å from its centre. Empty site: Hf (2.8 Å from the guest)."}}, "hops": [{"from": "B", "to": "B", "in which": "an atom of Hf moves 3.06 Å", "top, eV": 3.95}, {"from": "B", "to": "B", "in which": "the guest moves 2.38 Å", "top, eV": 0.61}]}, "run_times": ["r²SCAN relaxation of the perfect supercell, in our DFT code (128 atoms): 129 s on 16 vCPUs (AMD EPYC).", "r²SCAN single points at the full cutoff, on the fine mesh with a search for lower electronic states, and on the coarse mesh, in our DFT code (128 atoms): 49 s on one H100.", "single points in PBEsol, RPBE, optB86b-vdW, in our DFT code, 4 runs (127 to 128 atoms): 206 to 1,589 s each on 8 vCPUs (AMD EPYC, Intel Xeon).", "relaxations of a reference crystal or molecule in each functional, in our DFT code, 8 runs (2 atoms): 7 to 22 s each on 8 vCPUs (AMD EPYC).", "a search for forms and paths with the learned potential PET-OMat-S 1.0, which only proposes structures (127 atoms): 630 s on 8 vCPUs (AMD EPYC).", "a stretch of the search for the lowest path, which is many r²SCAN relaxations and elastic bands, in our DFT code, 2 runs (127 atoms): 81 to 2,712 s each on 16 vCPUs (Intel Xeon).", "r²SCAN single points at the full cutoff, on the fine mesh with a search for lower electronic states, and on the coarse mesh, in our DFT code, 5 runs (127 to 128 atoms): 686 to 2,126 s each on 32 vCPUs (AMD EPYC, Intel Xeon).", "a search for single sites' forms with the learned potential PET-OMat-S 1.0, which only proposes structures, 2 runs (127 to 128 atoms): 65 to 274 s each on 4 vCPUs (Intel Xeon).", "r²SCAN relaxations of one site, in our DFT code, 2 runs (127 to 128 atoms): 121 to 629 s each on 8 vCPUs (AMD EPYC, Intel Xeon)."]}